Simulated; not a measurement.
{"film": "amorphous In–Zn oxide (In:Zn = 1:3)", "defect": "one added H", "method": "Plane-wave PAW DFT in VASP 6.6.1, with the potentials In_d, Ga_d_GW, Zn, O and H, at 450 eV, in a periodic amorphous cell of about 72 metal atoms, made self-consistent at the one k-point (¼, ¼, ¼). Each run begins with a rough one in PBEsol, which in a charged cell gives a BRMIX warning, as it starts from neutral atoms. Every run is a single point at a structure that r²SCAN relaxed in our DFT code, in a cell that a learned potential had quenched. A defect's structure is a minimum from a search about one site. It needn't be the lowest there, nor its charge the stable one. The cell has one defect for about 100 O, and a uniform background cancels any charge. Its O are matched to the perfect film's by the least movement, which also names any vacant site, and a distance from the defect is from the nearest of that site and its H. r²SCAN and LAK are meta-GGAs, and HSE06 is a screened hybrid. A shift is a core electron's binding energy, as XPS sees it, less its element's mean in the perfect cell. An initial-state shift has no hole, and is that of the depth of r²SCAN's 1s level, for the metals too. A shift with the hole comes from the cost in total energy of taking an electron from one atom's O 1s, In 3d, Ga 2p or Zn 2p shell and out of the cell, while the valence electrons relax, without spin, and the atoms and the other core electrons are held. That cost less the 1s level's depth is set against its mean over eight O, or two atoms of that metal, drawn at random from the perfect cell, and the difference is added to the initial-state shift. A defect's cell is aligned with the perfect one on the levels of the half of the atoms that lie furthest from the defect. The atoms described are any hydroxyl's O, the nearest metal to any H on metal and, where electrons are trapped, the nearby metal or pair of metals whose spheres gain most s electrons in r²SCAN. Beside an H, those must also match the metals that hold the electrons in our DFT code. If that leaves no O or no metal, the most changed one is added, which is that within 4 Å whose 1s level the defect moves most, up or down. In, Ga and Zn count as bonded to O within 2.65, 2.35 and 2.5 Å, and to H within 2.45, 2.2 and 2.25, and H to O within 1.3.", "film's_making": "The film is modelled by 7 cubic, periodic and stoichiometric cells of 153 atoms, with no surface and no hydrogen of their own. A learned potential cooled each from a melt, at 30 K/ps from 1,900 to 700 K, at no pressure. Most compositions were cooled more slowly, but those like this one then tend to crystallise. 3 more of this film's cells were dropped for beginning to crystallise. r²SCAN relaxed the cells to zero pressure, though a cube keeps a shear stress of about 1 GPa, and aged them: it put a vacancy (neutral, and +2) or a proton at each O, or a hydride beside each metal atom, relaxed, undid that and relaxed again, and kept any form that was over 0.04 eV lower with no O–O or metal–metal bond. A wider search can still find lower ones. A sputtered or ALD film isn't made so, and its structure may differ.", "known_errors": "An initial-state shift can have the wrong sign beside a defect: in our first 450 or so defects, r²SCAN's hole added 0.4 to 1.0 eV at a hydroxyl, and took 0.3 to 1.0 eV from a metal with trapped electrons, 0.2 ± 0.1 from a hydride's metal and 0.1 ± 0.2 from an O beside a vacancy. Beside a charged defect that was alone, with no free carriers, the shifts would be roughly 0.2 eV higher for each positive charge and lower for each negative one, which can be 100% of them, and that isn't added. The few drawn atoms leave the zero of the shifts with a hole unsure by about 0.04 eV, or 8% of a shift of 0.5 eV. In five defects' cells, a cutoff of 600 eV or four k-points moved r²SCAN's shifts by at most 0.01 eV, or 2% of their mean size. Between gases, such shifts were within about 5% of those of PySCF with all electrons, though each metal had only two or three gases. No larger cell was tried, and no second code has repeated a film.", "lab_check": "Against hydroxyls' measured O 1s shifts in eight crystalline hydroxides and oxyhydroxides, r²SCAN's were 14% (0.16 eV) off on average, mostly too small, which passes our bar of 25%. LAK's and HSE06's were 12% off. In amorphous InGaZnO₄, ZnGa₂O₄ and ZnAl₂O₄, seven separations of O 1s from a metal's line, less the same in that metal's own oxide, were 92% (0.23 eV) off in r²SCAN, which misses that bar, though the sources themselves scatter by 0.1 to 0.3 eV. The shifts of metal–metal bonds in GaSe and InSe had the right sign and were 33% too small, but are too few for a test. No shift at a vacancy or a hydride was checked.", "series": "XPS shifts: added H atoms in amorphous In–Zn oxide (In:Zn = 1:3)", "cell": {"name": "cell 6, site 146", "atoms_with_no_defect": "In18 Zn54 O81", "side_Å": 12.46, "film's_density_g/cm³": 6.03}, "charge": "−1", "hydrogen_is": "a hydroxyl", "atoms_within_4_Å_of_the_defect_or_described_below,_by_their_numbers_in_this_cell,_xyz_in_Å": "H 153: 0.00 0.00 0.00; O 146: -0.72 -0.63 -0.16; Zn 23: -0.63 -0.42 -2.26; O 109: 1.24 0.08 -2.06; Zn 66: -0.62 -1.77 1.52; O 91: 2.19 -0.89 0.61; Zn 56: 1.92 -1.53 -1.23; Zn 54: -2.75 0.05 0.10; Zn 69: -1.24 1.63 2.02; In 2: 1.63 0.17 2.41; O 77: -2.25 1.89 0.40; Zn 58: 1.79 1.90 -1.41; O 81: -1.37 -0.27 2.63; Zn 59: -1.22 2.59 -1.05; O 78: 0.64 2.09 2.35; O 125: 0.62 3.23 -0.65; O 72: -1.10 1.53 -2.80; O 101: 0.99 -1.90 2.62; O 92: -0.80 -3.60 0.97; O 118: -3.50 -0.04 -1.68; O 119: 1.18 -3.22 -1.82; Zn 55: 3.89 -0.17 0.01; O 114: -3.47 -1.46 1.00; Zn 44: 2.47 -2.69 1.58; Zn 67: -2.71 -1.49 -2.98", "about_this_form": ["In r²SCAN this form's highest filled level lies over the conduction edge or within 0.3 eV of it, so in a larger cell the band may take its electrons.", "Its H is bonded as at charge +1, and metals nearby trap the two further electrons. Except in Ga-rich films with no In, such forms nearly always lie over their site's form at +1 in HSE06, even with the Fermi level at the conduction edge.", "The film doesn't go back once this defect is undone, so its changes include a lasting rearrangement."], "atoms": [{"line": "O 1s of atom 146", "is": "a hydroxyl's O", "neighbours_(and_how_many_O_each_metal_has)": "Zn at 2.03 Å (4 O), Zn at 2.11 Å (3 O), Zn at 2.16 Å (4 O); H at 0.969 Å", "from_the_defect_Å": 0.97, "in_the_perfect_film": "Zn at 1.93 Å (4 O), Zn at 1.96 Å (4 O), In at 2.17 Å (6 O), Zn at 2.19 Å (4 O)", "moved_from_there_Å": 1.85, "initial-state_shift_in_r²SCAN_eV": 0.81, "of_which_the_change_from_the_perfect_film_eV": 0.59, "shift_with_the_hole_eV": {"r²SCAN": 1.48, "LAK": 1.61, "HSE06": 1.46}}, {"line": "Zn 2p of atom 67", "is": "a metal with a share of the trapped electrons", "neighbours": "O at 1.98, 2.05 and 2.10 Å; nearest metal Zn at 2.45 Å", "from_the_defect_Å": 4.29, "in_the_perfect_film": "O at 1.95, 1.96, 2.03 and 2.09 Å; nearest metal Zn at 2.94 Å", "moved_from_there_Å": 0.14, "s_electrons_gained_in_r²SCAN": 0.07, "initial-state_shift_in_r²SCAN_eV": 0.88, "of_which_the_change_from_the_perfect_film_eV": 0.35, "shift_with_the_hole_eV": {"r²SCAN": -0.08, "LAK": -0.13, "HSE06": -0.19}}, {"line": "Zn 2p of atom 23", "is": "a metal with a share of the trapped electrons", "neighbours": "O at 1.94, 2.08 and 2.11 Å; nearest metal Zn at 2.45 Å", "from_the_defect_Å": 2.38, "in_the_perfect_film": "O at 1.88, 1.93, 1.99 and 2.19 Å; nearest metal Zn at 2.72 Å", "moved_from_there_Å": 0.62, "s_electrons_gained_in_r²SCAN": 0.06, "initial-state_shift_in_r²SCAN_eV": 0.78, "of_which_the_change_from_the_perfect_film_eV": 0.4, "shift_with_the_hole_eV": {"r²SCAN": -0.13, "LAK": -0.18, "HSE06": -0.25}}], "other_atoms_within_4_Å": {"columns": "the atom (and its neighbours), its distance from the defect in Å, its initial-state shift in r²SCAN, and the change in that from the perfect film, in eV", "rows": ["O 109 (Zn4) 2.41 -0.01 -0.13", "Zn 66 (4 O, was 3 O) 2.41 0.15 -0.79", "O 91 (InZn3) 2.44 -0.09 -0.05", "Zn 56 (4 O) 2.75 -0.06 0.03", "Zn 54 (4 O) 2.75 -0.20 -0.27", "Zn 69 (4 O) 2.88 0.04 -0.22", "In 2 (5 O) 2.92 0.10 -0.01", "O 77 (Zn4) 2.96 -0.17 -0.45", "Zn 58 (4 O) 2.97 -0.10 0.05", "O 81 (InZn3) 2.98 0.08 -0.39", "Zn 59 (4 O) 3.05 0.09 -0.29", "O 78 (In2Zn2) 3.21 0.49 0.06", "O 125 (InZn3) 3.35 0.24 0.03", "O 72 (InZn3) 3.37 0.16 -0.05", "O 101 (InZn3) 3.39 -0.34 -0.07", "O 92 (InZn3) 3.82 0.08 -0.17", "O 118 (InZn3) 3.88 0.00 0.14", "O 119 (In2Zn2) 3.88 0.66 0.13", "Zn 55 (4 O) 3.89 -0.31 0.00", "O 114 (InZn2) 3.90 -0.41 -0.09", "Zn 44 (4 O) 3.97 0.16 0.06"]}, "initial-state_shifts_in_r²SCAN_of_the_cell's_80_O_other_than_a_hydroxyl's": {"mean_change_from_the_perfect_film_of_the_12_within_4_Å_eV": -0.09, "greatest_eV": {"here": 0.66, "at_the_same_sites_in_the_perfect_film": 0.8}, "number_over_+0.8_eV": {"here": 0, "at_the_same_sites_in_the_perfect_film": 1}}, "rough_addition_to_the_shifts_beside_the_defect_if_it_were_alone,_with_no_background_or_free_carriers,_as_a_point_charge_in_the_film's_calculated_static_permittivity_eV": -0.21, "mean_seconds_for_one_hole_on_16_vCPUs,_with_the_last_two_starting_from_r²SCAN's_orbitals": {"the start in PBEsol": 202, "r²SCAN": 345, "LAK": 366, "HSE06": 1908}, "run_times": ["r²SCAN ground state, with core levels and field gradients, in VASP, 2 runs (153 to 154 atoms): 536 to 735 s each on 16 vCPUs (AMD EPYC, Intel Xeon).", "single points with a core hole in r²SCAN, then LAK, then HSE06, in VASP, 3 runs (154 atoms): 2,639 to 3,175 s each on 16 vCPUs (AMD EPYC).", "LAK ground state, with core levels and field gradients, in VASP (154 atoms): 680 s on 16 vCPUs (AMD EPYC).", "HSE06 ground state, with core levels and field gradients, in VASP (154 atoms): 2,466 s on 16 vCPUs (Intel Xeon)."]}